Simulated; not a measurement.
{"formula": "C6H3Li2N3O7", "space_group": "P2_1", "property": "piezoelectric response", "method": {"name": "r²SCAN+rVV10, from the Berry phases and stresses of strained cells, the Born charges and the vibrations at Γ, at 0 K, with the response to a field in r²SCAN", "program": "dft", "known_error": "In our tests of r²SCAN on three crystals like wurtzite, d₃₃ was 2 to 20% from the measured one, and a soft crystal's coefficients, or those whose electrons' and atoms' parts largely cancel, can be much further off."}, "notes": ["The H nuclei's zero-point motion is left out, and can change the response greatly where a hydrogen bond is short or a group of atoms turns easily.", "The coefficients are the independent ones of one domain, in Voigt's notation, with x along a and y in the plane of a and b. e is for a held strain, and d for a free crystal. Both change sign in the inverted crystal.", "The remaining notes are on the crystal's structure and ground state.", "The gap in r²SCAN+rVV10 is typically 20 to 30% too narrow, by our tests."], "caution": "Some of these results are doubtful; see the notes after them.", "values": {"largest_longitudinal_e_C_per_m2": null, "largest_longitudinal_d_pC_per_N": null, "largest_shear_d_pC_per_N": null, "size_of_hydrostatic_d_pC_per_N": null, "largest_longitudinal_g_mV_m_per_N": null, "largest_thickness_coupling_k2_percent": null, "largest_shear_thickness_coupling_k2_percent": null, "largest_clamped_film_e31f_C_per_m2": null, "largest_harvesting_figure_GPa": null, "e_C_per_m2": null, "d_pC_per_N": null}, "structure": {"cell": {"a": 4.637, "b": 15.447, "c": 5.984, "beta": 96.22}, "sites": [["Li", "2a", 0.1692, 0, 0.3032], ["Li", "2a", 0.2663, 0.9301, 0.8617], ["C", "2a", -0.0008, 0.261, 0.0615], ["C", "2a", 0.1037, 0.1764, 0.1024], ["C", "2a", 0.0597, 0.3234, 0.8754], ["C", "2a", 0.1444, 0.6689, 0.5857], ["C", "2a", 0.2541, 0.7518, 0.6304], ["C", "2a", 0.2954, 0.1227, 0.9631], ["O", "2a", 0.0812, 0.8911, 0.1407], ["O", "2a", -0.0097, 0.4705, 0.4049], ["O", "2a", 0.3112, 0.0446, 1.0066], ["O", "2a", 0.2507, 0.3038, 0.744], ["O", "2a", 0.4282, 0.1602, 0.8147], ["O", "2a", 0.3659, 0.4154, 0.2729], ["O", "2a", 0.4146, 0.491, 0.5815], ["N", "2a", -0.0278, 0.6321, 0.7203], ["N", "2a", 0.1824, 0.7961, 0.8049], ["N", "2a", 0.2616, 0.4588, 0.4197], ["H", "2a", 0.2006, 0.6321, 0.4426], ["H", "2a", 0.3428, 0.2367, 0.7814], ["H", "2a", 0.4002, 0.7832, 0.5257]], "relaxed_in": "r²SCAN+rVV10", "starting_structure": "a measured one from the Crystallography Open Database"}, "ground_state": {"method": "r²SCAN+rVV10", "program": "dft", "energy_above_hull_meV_per_atom": 351, "magnetic_order": "none"}, "notes_on_the_results": {"notes": ["The numbers that follow are only as calculated, and are too unsure to count as results. A small error in the forces would change the coefficients e by more than a quarter, mostly through the vibration at 57 cm⁻¹. That vibration's kinetic energy is 51% O, 28% C and 16% N.", "Piezoelectric stress coefficients, with x along a and y in the plane of a and b: e₁₄ = 0.04, e₁₆ = −0.01, e₂₁ = 0.02, e₂₂ = −0.04, e₂₃ = 0.06, e₂₅ = −0.03, e₃₄ = 0.00 and e₃₆ = 0.01 C/m². Strain coefficients, for a free crystal, as calculated but too unsure to count: d₁₄ = 6.2, d₁₆ = 0.5, d₂₁ = −1.1, d₂₂ = −2.1, d₂₃ = 3.8, d₂₅ = 0.4, d₃₄ = 0.1 and d₃₆ = 1.7 pC/N.", "Elastic constants, with the atoms free and no field: C₁₁ = 35.0, C₁₂ = 11.8, C₁₃ = 23.4, C₂₂ = 30.3, C₂₃ = 9.6, C₃₃ = 29.4, C₄₄ = 6.0, C₅₅ = 15.5, C₆₆ = 5.3, C₁₅ = −4.6, C₂₅ = 5.9, C₃₅ = −6.6 and C₄₆ = −2.8 GPa.", "The longitudinal e is largest in size along b, at −0.04 C/m². Of that, +0.02 comes from the electrons with the atoms held, and −0.06 from the atoms' shifts, to which the vibration at 355 cm⁻¹ (40% O, 35% Li and 12% C, by kinetic energy) gives −0.29.", "A plate's most nearly longitudinal thickness vibration has a coupling k² of up to 0.1%, with the plate's normal along b. Along it, the static permittivity with the cell held is 7.5, and the stiffness against stretching is 30 GPa. A shear thickness vibration's k² is up to 0.4%, with the normal along (x, y, z) = (−0.82, 0.00, 0.57). Its motion is along (x, y, z) = (0.00, 1.00, 0.00), with an e of 0.03 C/m² in size and a stiffness at zero field of 8.1 GPa. The static permittivity along that normal is 4.0.", "In a film that its substrate holds in the plane, the transverse coefficient e₃₁,f, which is the charge on its faces for a stretch in the plane, is up to 0.08 C/m² in size, with the film's normal along b. With that normal, e₃₁,f is +0.08 C/m² for a stretch along (x, y, z) = (−0.38, 0.00, 0.93), against +0.03 for one across that. Of the +0.08, +0.02 comes from the electrons with the atoms held, and +0.06 from the atoms' shifts, to which the vibration at 355 cm⁻¹ (40% O, 35% Li and 12% C, by kinetic energy) gives +0.31. The harvesting figure e₃₁,f²/ε is up to 0.10 GPa, with the normal along b, where the film's relative permittivity is 7.5.", "The strain coefficients d are too unsure to count one by one, since together they would change by more than a quarter with C₁₁, C₂₂, … C₆₆ each 1 GPa stiffer and the vibrations stiffer by their likely error. Most of that change comes from the vibrations, the lowest of which is at 34 cm⁻¹. So stiffened, the largest longitudinal d would be 1.6 pC/N and a plate's largest voltage coefficient g would be 38.4 mV m/N. The largest shear coefficient is less sensitive, and is 6.2 pC/N in size, with the field along a. The hydrostatic coefficient is too unsure to count as a result, since a small error in the forces would change it by more than a quarter. For a field along the polar axis, in whichever sense gives the larger result, the least of the three principal strain coefficients is −2.1 pC/N.", "No total e here reaches 0.1 C/m², and two programs' values can differ by 0.02 C/m², so e and the figures that follow from it are rough.", "Those oversensitive figures came out as follows: the largest longitudinal d 2.1 pC/N, a plate's largest g 53.6 mV m/N and the hydrostatic coefficient 0.5 pC/N.", "The lowest vibration at Γ, at 34 cm⁻¹, is too near zero to tell whether the crystal would distort.", "The remaining notes are on the crystal's structure and ground state.", "Its volume ends 5% smaller than in the measured structure from which it began."]}, "run_times": {"this_property": ["r²SCAN+rVV10 finite-difference Γ-point phonons with their ground state (42 atoms, 20 k-points): 12 min on 16 vCPUs (Intel Xeon).", "r²SCAN DFPT permittivity and Born charges with their ground state (42 atoms, 20 k-points, further k-points of its own for the field's response): 18 s on 16 vCPUs (Intel Xeon).", "r²SCAN+rVV10 single point with Berry-phase polarisation, 9 runs (42 atoms, 60 k-points): 16 to 32 s each on 16 vCPUs (Intel Xeon), summing to 3.6 min.", "Together these used 4.3 vCPU-hours."]}}